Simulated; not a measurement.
{"formula": "PbTi2O6", "space_group": "C2/m", "property": "infrared spectrum", "method": {"name": "r²SCAN, from the harmonic vibrations at Γ and the Born charges", "program": "dft", "known_error": "In our tests of r²SCAN on 200 measured infrared and Raman lines of 41 crystals, half of the frequencies were within 1.6% and nine in ten within 7%, soft ones worst, but no intensity was compared with a measurement."}, "notes": ["By symmetry, the optical modes are 8Ag + 4Bg, seen in Raman spectra alone; and 4Au + 8Bu, seen in infrared spectra alone.", "Only a few kinds of bond are examined in naming a mode's motion, so it may also stretch others.", "The lines are at their harmonic, transverse frequencies. Stability away from Γ wasn't calculated. Intensities are areas, averaged over directions and for a mole of the formula as it's written. A relative one has the largest as 100, and is null where symmetry forbids the line. Brackets give the direction of the field that is absorbed. Only the main shares of the kinetic energy are given.", "The values leave out spin–orbit coupling.", "The remaining notes are on the crystal's structure and ground state.", "The gap in r²SCAN is typically 20 to 30% too narrow, by our tests."], "structure": {"cell": {"a": 9.827, "b": 3.657, "c": 6.711, "beta": 115.84}, "sites": [["Pb", "2a", 0, 0, 0], ["Ti", "4i", 0.177, 0, 0.6155], ["O", "4i", 0.0156, 0, 0.6932], ["O", "4i", 0.2899, 0, 0.4145], ["O", "4i", 0.3484, 0, 0.8946]], "relaxed_in": "r²SCAN", "starting_structure": "a calculated one, made by putting other elements into a structure from the Materials Project or the Crystallography Open Database and relaxing it with the learned potential PET-OMat"}, "values": {"infrared_active_lines": 12, "strongest_line_cm-1": 525, "its_intensity_km_per_mol": 3502, "total_intensity_km_per_mol": 15964, "highest_polar_longitudinal_frequency_cm-1": 809, "lines": [{"frequency_cm-1": 103, "symmetry": "Au (∥ b)", "relative_intensity": 0, "raman_active": false, "kinetic_energy": "Pb 45%, Ti 38%, O 18%"}, {"frequency_cm-1": 119, "symmetry": "Bu (⊥ b)", "relative_intensity": 20, "raman_active": false, "kinetic_energy": "O 50%, Pb 39%"}, {"frequency_cm-1": 192, "symmetry": "Bg", "relative_intensity": null, "raman_active": true, "kinetic_energy": "Ti 93%"}, {"frequency_cm-1": 202, "symmetry": "Ag", "relative_intensity": null, "raman_active": true, "kinetic_energy": "O 59%, Ti 41%"}, {"frequency_cm-1": 207, "symmetry": "Bu (⊥ b)", "relative_intensity": 15, "raman_active": false, "kinetic_energy": "O 43%, Pb 39%, Ti 18%"}, {"frequency_cm-1": 224, "symmetry": "Ag", "relative_intensity": null, "raman_active": true, "kinetic_energy": "O 74%, Ti 26%"}, {"frequency_cm-1": 226, "symmetry": "Bg", "relative_intensity": null, "raman_active": true, "kinetic_energy": "O 99%"}, {"frequency_cm-1": 251, "symmetry": "Bu (⊥ b)", "relative_intensity": 34, "raman_active": false, "kinetic_energy": "O 83%, Ti 15%"}, {"frequency_cm-1": 253, "symmetry": "Au (∥ b)", "relative_intensity": 42, "raman_active": false, "kinetic_energy": "O 75%, Ti 25%"}, {"frequency_cm-1": 293, "symmetry": "Ag", "relative_intensity": null, "raman_active": true, "kinetic_energy": "O 63%, Ti 37%"}, {"frequency_cm-1": 302, "symmetry": "Bu (⊥ b)", "relative_intensity": 45, "raman_active": false, "kinetic_energy": "Ti 49%, O 42%", "motion": "stretches Ti–O"}, {"frequency_cm-1": 324, "symmetry": "Bg", "relative_intensity": null, "raman_active": true, "kinetic_energy": "O 97%"}, {"frequency_cm-1": 340, "symmetry": "Ag", "relative_intensity": null, "raman_active": true, "kinetic_energy": "Ti 59%, O 41%"}, {"frequency_cm-1": 358, "symmetry": "Au (∥ b)", "relative_intensity": 50, "raman_active": false, "kinetic_energy": "O 93%"}, {"frequency_cm-1": 399, "symmetry": "Bu (⊥ b)", "relative_intensity": 28, "raman_active": false, "kinetic_energy": "O 50%, Ti 44%", "motion": "stretches Ti–O"}, {"frequency_cm-1": 417, "symmetry": "Bu (⊥ b)", "relative_intensity": 42, "raman_active": false, "kinetic_energy": "O 94%", "motion": "stretches Ti–O"}, {"frequency_cm-1": 463, "symmetry": "Ag", "relative_intensity": null, "raman_active": true, "kinetic_energy": "O 88%", "motion": "stretches Ti–O"}, {"frequency_cm-1": 492, "symmetry": "Ag", "relative_intensity": null, "raman_active": true, "kinetic_energy": "O 88%"}, {"frequency_cm-1": 525, "symmetry": "Au (∥ b)", "relative_intensity": 100, "raman_active": false, "kinetic_energy": "O 90%", "motion": "stretches Ti–O"}, {"frequency_cm-1": 553, "symmetry": "Bu (⊥ b)", "relative_intensity": 48, "raman_active": false, "kinetic_energy": "O 92%", "motion": "stretches Ti–O"}, {"frequency_cm-1": 564, "symmetry": "Ag", "relative_intensity": null, "raman_active": true, "kinetic_energy": "O 93%", "motion": "stretches Ti–O"}, {"frequency_cm-1": 642, "symmetry": "Bu (⊥ b)", "relative_intensity": 31, "raman_active": false, "kinetic_energy": "O 97%", "motion": "stretches Ti–O"}, {"frequency_cm-1": 679, "symmetry": "Bg", "relative_intensity": null, "raman_active": true, "kinetic_energy": "O 98%", "motion": "stretches Ti–O"}, {"frequency_cm-1": 722, "symmetry": "Ag", "relative_intensity": null, "raman_active": true, "kinetic_energy": "O 94%", "motion": "stretches Ti–O"}]}, "ground_state": {"method": "r²SCAN", "program": "dft", "energy_above_hull_meV_per_atom": 17, "magnetic_order": "none"}, "notes_on_the_results": {"notes": ["The Born charges, as means over directions and each element's atoms, are 4.89 for Pb, 6.01 for Ti and −2.82 for O. A line's dipole needn't follow from the mean Born charges, since their principal values run from −5.69 to −1.22 for O."]}, "run_times": {"this_property": ["r²SCAN DFPT Γ-point phonons, permittivity and Born charges with their ground state (9 atoms, 144 k-points, further k-points of its own for the field's response): 31 s on 16 vCPUs (AMD EPYC)."]}}